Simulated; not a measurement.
{"formula": "GaSb", "space_group": "F-43m", "property": "point defect", "of": {"defect": "interstitial Ga"}, "method": {"name": "DD-RSH-CAM supercell at one k-point, with the atoms relaxed from where r²SCAN+rVV10 left them after a search in PBEsol, and corrected for its size, with r²SCAN+rVV10's changes of energy in a larger supercell of 128 atoms", "program": "VASP 6.6.1, with our DFT code for the band gap and the permittivities, and pydefect 0.10.1 for the correction", "known_error": "This sort of defect wasn't checked systematically, but donors' levels deeper than 0.1 eV were 0.4 eV from measured ones on average, and anion vacancies' 0.2 eV; those tests had no larger supercell and no relaxation in the hybrid."}, "notes": ["Only the nearest neighbours are listed, so longer bonds may be left out.", "A shallow level's depth isn't the hybrid's own, since the model takes its mass and permittivity from the study in r²SCAN.", "The remaining notes are on the crystal's structure and ground state.", "Without spin–orbit coupling, a narrow gap in r²SCAN+rVV10 of a compound of Sb, Te, Hg or Tl can be too wide as well as too narrow.", "With spin–orbit coupling a gap in r²SCAN+rVV10 is usually too narrow, so it needn't be nearer the real one than the gap without."], "structure": {"cell": {"a": 6.104}, "sites": [["Ga", "4a", 0, 0, 0], ["Sb", "4c", 0.25, 0.25, 0.25]], "relaxed_in": "r²SCAN+rVV10", "starting_structure": "a calculated one from the Materials Project"}, "values": {"host_band_gap_eV": 0.98, "stable_charges": [1, 0], "transition_levels": [{"charges": "+1/0", "above_valence_band_eV": 0.98, "below_conduction_band_eV": 0.0, "kind": "shallow donor"}]}, "ground_state": {"method": "r²SCAN+rVV10", "program": "our DFT code", "energy_above_hull_meV_per_atom": 0, "magnetic_order": "none"}, "notes_on_the_results": {"notes": ["Charges from +3 to −1 were calculated, in a supercell of 54 atoms whose images lie 12.9 Å apart. There, at one mean-value k-point, away from Γ, VASP relaxed eleven defect structures with PBEsol, and then, with r²SCAN+rVV10, the best at each charge that the defect held. A relaxation stops, often at its first step in the second functional, once it is predicted to gain under 4 meV more in the first or 8 meV in the second, and that gain is counted. One that runs out of steps may have up to 50 meV left. The size correction (after Kumagai and Oba) uses a static permittivity of 16.2. Across a direct gap of only 0.52 eV that permittivity may be too large, and so the correction too small.", "VASP then relaxed the perfect cell and three of the defect's structures in DD-RSH-CAM, on the same lattice but without dispersion forces. The perfect cell's atoms hardly moved. The valence-band top is the perfect cell's highest level, moved by r²SCAN's step from its k-point to the true top, and the gap of 1.0 eV is DD-RSH-CAM's by our DFT code. These values leave out spin–orbit coupling, which narrows the ground state's gap by 0.22 eV. DD-RSH-CAM's share of exact exchange falls from 100% at short range to 7% at long range, which is the inverse of the crystal's electronic permittivity, and is half way between at 0.4 Å.", "With r²SCAN+rVV10, VASP also relaxed the states that are stable or nearly so in a larger supercell, of 128 atoms whose images lie 17.3 Å apart, and corrected them likewise. That changed their energies by +0.01 eV at +1. DD-RSH-CAM wasn't run in that cell, and its energies at those charges are given the same changes.", "As the Fermi level rises through the gap, the defect's charge goes from +1 to 0. (+1/0) is shallow: no deeper state of its electron was found, and a hydrogen-like model with a calculated band mass of 0.056 free-electron masses binds it by under 0.01 eV. No negative state was found to be stable in the gap (though the crossing (+1/−1) lies only 0.50 eV inside the conduction band).", "Counting from the valence-band top, the study from r²SCAN+rVV10's energies, in HSE06's gap of 0.9 eV, has (+1/0) shallow, under 0.01 eV from the conduction-band bottom by a hydrogen-like model.", "At a charge of +1, it has 4 Ga at 2.75 to 2.80 Å and 6 Sb at 3.05 to 3.12 Å.", "The defect's own relaxation in DD-RSH-CAM gained 0.01 eV at +1, 0.01 eV at 0 and 0.01 eV at −1."]}, "run_times": {"this_property": ["Our DFT code, r²SCAN DFPT permittivity and Born charges with their ground state (2 atoms, 9×9×9 k-mesh, 9×9×9 k-mesh for the density and further k-points of its own for the field's response): 9 s on 4 vCPUs (AMD EPYC 9R45).", "Our DFT code, RPA@r²SCAN dielectric matrix at one q-point with its ground state (2 atoms, 2×2×2 k-mesh, 510 empty bands, 150 eV screening cutoff): 3 s on 4 vCPUs (AMD EPYC).", "Our DFT code, DD-RSH-CAM single point (2 atoms, 7×7×7 k-mesh): 11 s on 16 vCPUs (AMD EPYC).", "Our DFT code, DD-RSH-CAM's screened stand-in single point with band energies (2 atoms, 7×7×7 k-mesh, bands at 3 k-points): 22 s on 16 vCPUs (AMD EPYC).", "Our DFT code, r²SCAN single point, 2 runs (2 atoms): 3 s (6×6×6 k-mesh) and 4 s (9×9×9 k-mesh) on 4 vCPUs (AMD EPYC).", "Our DFT code, r²SCAN single point with band energies, 3 runs (2 atoms, 7×7×7 k-mesh): from 3 s (bands at 9 k-points) to 5 s (bands at 83 k-points) on 4 vCPUs (AMD EPYC), summing to 12 s.", "Our DFT code, HSE06 single point with band energies (2 atoms, 7×7×7 k-mesh, bands at 3 k-points): 19 s on 16 vCPUs (AMD EPYC).", "Our DFT code, r²SCAN DFPT Γ-point phonons, permittivity and Born charges with their ground state (2 atoms, 9×9×9 k-mesh, 9×9×9 k-mesh for the density and further k-points of its own for the field's response): 13 s on 4 vCPUs (AMD EPYC).", "pydefect, finite-size charge corrections, 15 runs: 2 to 3 s each on 4 vCPUs, summing to 31 s.", "Its runs, timed or not, include those on the perfect crystal, and the semilocal search for the defect's structures."]}}